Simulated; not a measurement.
{"formula": "Zr5Te4", "space_group": "I4/m", "property": "core-level shift in X-ray photoemission", "of": {"line": "Te 3d", "reference": "NiTe₂, in space group 164"}, "method": {"name": "r²SCAN without spin–orbit coupling, with a core electron lifted to the Fermi level on one atom in a supercell of 27 atoms, and the valence electrons relaxed (ΔSCF). Our own script subtracts the reference crystal's result", "program": "VASP 6.6.1", "known_error": "In our tests on 43 lines of metals it missed the measured shifts by 0.3 eV on average, and Pd's and Pt's in intermetallics were about 0.6 too high."}, "notes": ["A positive shift is a higher binding energy than the reference's. The initial-state part is from the level's depth in the ground state, and the screening part is positive where the hole is screened less well than in the reference. Satellites, vibrations and surfaces are left out.", "The level's depth is from the crystal's own cell, and the screening part from two runs of the supercell with the same settings, with the hole and without. There the hole's atom is a species of its own, and the others may have softer PAW files.", "The reference was calculated at its measured structure."], "values": {"binding_energy_from_the_fermi_level_eV": 573.06, "binding_energy_shift_eV": 0.44, "initial_state_part_eV": -0.18, "screening_part_eV": 0.62, "counted_from": "the Fermi level", "reference_counted_from": "the Fermi level"}, "structure": {"cell": {"a": 10.862, "c": 3.882}, "sites": [["Zr", "2a", 0, 0, 0], ["Zr", "8h", 0.3091, 0.3691, 0], ["Te", "8h", 0.0529, 0.2794, 0]], "relaxed_in": "r²SCAN", "starting_structure": "a measured one from the Crystallography Open Database"}, "ground_state": {"method": "r²SCAN", "program": "our DFT code", "energy_above_hull_meV_per_atom": 0, "magnetic_order": "none"}, "run_times": {"this_property": ["VASP, r²SCAN ground state with its core levels, 2 runs: 85 s (9 atoms, 375 k-points) and 87 s (3 atoms, 3,757 k-points) on 16 vCPUs (AMD EPYC).", "VASP, r²SCAN ΔSCF core-level binding energy from a ground state and a core-hole run, 2 runs: 8.4 min (27 atoms, 32 k-points) and 10 min (54 atoms, 25 k-points) on 16 vCPUs (Intel Xeon).", "Together these used 5.7 vCPU-hours.", "Its runs, timed or not, include those on its reference."]}}